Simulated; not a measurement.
{"step": "Mo(CH2CHCH2)Cp(CO)2* + O* → Mo(CH2CHCH)Cp(CO)2* + OH*", "abbreviations": {"Cp": "cyclopentadienyl, C5H5"}, "face": "Mo(110)", "about": "Part of a network of reactions for the thermal atomic layer deposition of Mo on itself. The slab was cut from the crystal at rev-vdW-DF2's lattice (a = 3.149 Å), and is 6.7 Å thick, with its lowest 50% of atoms held. In rev-vdW-DF2's tests of this slab with Cl, CO and an adatom, a finer k-mesh than the energies' moved an energy of adsorption by up to 0.03 eV (1.5%), a wider cell (where the site was the same) by 0.02 eV (0.8%), and more held layers by 0.02 eV (0.9%), where the percentages are of those energies' mean size. ", "method": "Plane-wave PAW DFT in our DFT code. rev-vdW-DF2 made the structures and vibrations, from starts that learned potentials proposed, and r²SCAN+rVV10, optB88-vdW and RPBE are single points on those structures. optB88-vdW is close kin to rev-vdW-DF2, so their agreement shows little, and RPBE has no dispersion, so it binds large fragments too weakly. A star marks what is adsorbed. Each fragment is alone in its cell on a clean face, where a film that grows is crowded and rough. Energies are electronic, with no zero-point energy unless they say so. The slab is Mo100, with its lowest 50 atoms held, in a cell of 1.75 nm² by 25 Å, with a dipole correction. Its k-mesh is 2×2 shifted for structures and 3×3 for energies, which are extrapolated from a Gaussian smearing of 0.2 eV. Each energy had a search for lower electronic states. rev-vdW-DF2's also tested for a magnet, and the other methods have spin only where it found one. Wavenumbers are with the slab held still, so by the reduced mass the stretch of a bond to one of its atoms is too low, by up to about half where that atom is much the lighter. Reactants and products are each at their lowest found, and apart, from runs that aren't among those timed here. For a metal complex that any cycle doses, a whole silane, H2, O2, O3 and N2O, that is only among the forms in which it lands from the gas. Atoms count as bonded within 1.22 times the sum of their covalent radii plus 0.1 Å, and hollows of different stacking aren't told apart.", "search": "The learned potential PET-MAD began 18 scans and 40 guesses with the bonds half made, and refined the lowest, which it also tried at 24 other places. Another learned potential climbed from 32 copies of the lowest tops. DFT tried 2 of the lowest paths, and a lower one may exist. Moves between sites and conformers are taken to be faster than the step. One calculator jumped between all these structures, which is the likely cause of any warning on its trajectory's energy.", "known_errors": ["Against 15 barriers of small molecules on Ru, Rh, Ir and NiAl, derived from measurements (three are those of functionals that match molecular beams, one of them RPBE), the mean absolute error was 0.41 eV (46% of the mean size) in rev-vdW-DF2, 0.50 (55%) in r²SCAN+rVV10, 0.35 (39%) in optB88-vdW and 0.16 (18%) in RPBE. On average rev-vdW-DF2 put the 7 from the gas 0.56 eV (77%) too low, the 5 splittings on the surface 0.29 eV (31%) too low and the 3 recombinations 0.28 eV (22%) too high. In rev-vdW-DF2, 29 differences between them of over 0.2 eV (0.87 on average) were 58% off, and 86% had the right sign. So rev-vdW-DF2 missed our pass mark (0.2 eV and 25%, with differences under 50% off and 85% right in sign). RPBE met it. Trends between faces are barely tested. No measured case had a halogen, a precursor or a large ligand, or was on Mo or a silicide.", "In all 26 whole reactions that were checked against tabulated enthalpies (of metal halides, carbonyls and RuO₄), all four methods put the way from the gaseous precursor to the film too far uphill, by a mean 1.6 to 1.9 eV a molecule (47% to 57% of the mean size). Their spread doesn't show this error, and how it's shared among the steps is unknown.", "A random 162 steps were searched again on PET-MAD alone, about three times as hard and from another seed. In rev-vdW-DF2 its top was over 0.1 eV lower (about 14% of a typical barrier) in 24, and that much higher in 11. Only 10 of the lower ones were converged saddles that lead to the products, and those were at most 0.5 eV lower.", "As a test of the program alone, VASP made r²SCAN+rVV10 single points on the same structures for 1099 steps of smaller fragments without spin. Its barriers differed from our DFT code's by a mean 0.004 eV (0.6% of their mean size), and by at most 0.03."], "outcome": "The top is a saddle that was converged on DFT's forces, with a negative curvature along its mode. DFT relaxations from its two sides gave the structures before and after it. Those could stop at 0.05 eV/Å, so either may be a shelf and no true minimum.", "top_above_the_reactants_eV": {"rev-vdW-DF2": 1.67, "r²SCAN+rVV10": 1.84, "optB88-vdW": 1.69, "RPBE": 1.78, "range": "0.17 eV, 10% of their mean size (0.17 eV without RPBE)"}, "reaction_energy_eV": {"rev-vdW-DF2": -0.02, "r²SCAN+rVV10": 0.0, "optB88-vdW": -0.02, "RPBE": -0.07, "range": "0.07 eV, of values near zero (0.02 eV without RPBE)", "signs": "too near zero to tell"}, "rates": {"about": "By transition-state theory, at kT/h over the highest in free energy of the top and the two sides, with no tunnelling, diffusion or count of equivalent paths. Where two fragments meet, a constant is per site, and is to be multiplied by both coverages. The adsorbate's atoms vibrate harmonically on a rigid slab, with imaginary modes and those under 50 cm⁻¹ raised to that, which understates the entropy of what is loosely bound.", "°C": [200, 300, 400], "forward": {"rev-vdW-DF2_zero_point_change_to_the_top_eV": -0.11, "rev-vdW-DF2_prefactor_over_the_top_at_300_°C_per_s": "8.1e+12", "log10_rate_constant_per_s": {"rev-vdW-DF2": [-3.8, -0.8, 1.2], "r²SCAN+rVV10": [-5.6, -2.3, 0.0], "optB88-vdW": [-3.9, -0.9, 1.2], "RPBE": [-4.9, -1.7, 0.5], "range": [1.8, 1.5, 1.2], "range_without_RPBE": [1.8, 1.5, 1.2]}}, "backward": {"rev-vdW-DF2_zero_point_change_to_the_top_eV": -0.14, "rev-vdW-DF2_prefactor_over_the_top_at_300_°C_per_s": "3.6e+12", "log10_rate_constant_per_s": {"rev-vdW-DF2": [-4.0, -1.1, 0.9], "r²SCAN+rVV10": [-5.6, -2.4, -0.2], "optB88-vdW": [-4.2, -1.3, 0.8], "RPBE": [-5.7, -2.5, -0.2], "range": [1.7, 1.4, 1.1], "range_without_RPBE": [1.6, 1.3, 1.1]}}}, "in_rev-vdW-DF2": {"apart": {"Mo(CH2CHCH2)Cp(CO)2*": "Mo to 4 Mo; C to 3 Mo (×3); H to 1 Mo; C to 1 Mo; C to 2 Mo; O to 1 Mo; O to 2 Mo", "O*": "O to 3 Mo", "Mo(CH2CHCH)Cp(CO)2*": "Mo to 3 Mo; C to 3 Mo (×3); H to 1 Mo; C to 1 Mo; C to 2 Mo; O to 2 Mo; O to 1 Mo", "OH*": "O to 3 Mo"}, "along_the_path": {"before": {"eV_against_the_top_on_the_structures_mesh": -0.77, "parting_C2–H3_Å": 1.18, "forming_H3–O24_Å": 2.33, "bonded": "Mo to 4 Mo; C to 2 Mo (×2); H to 1 Mo (×2); C to 3 Mo (×2); O to 1 Mo; O to 2 Mo; O to 3 Mo"}, "top": {"eV_against_the_top_on_the_structures_mesh": 0.0, "parting_C2–H3_Å": 1.45, "forming_H3–O24_Å": 1.28, "bonded": "Mo to 4 Mo; C to 2 Mo (×2); H to 1 Mo (×2); C to 3 Mo (×2); O to 1 Mo; O to 2 Mo; O to 3 Mo"}, "after": {"eV_against_the_top_on_the_structures_mesh": -0.71, "parting_C2–H3_Å": 2.79, "forming_H3–O24_Å": 0.97, "bonded": "Mo to 4 Mo; C to 2 Mo (×2); H to 1 Mo; C to 3 Mo (×2); O to 1 Mo; O to 2 Mo; O to 3 Mo"}}, "at_the_top": {"bonds_to_the_slab_Å": {"Mo1–Mo(s)": [2.67, 2.94, 3.1, 3.21], "C2–Mo(s)": [2.37, 2.37], "H3–Mo(s)": [1.99], "C7–Mo(s)": [2.29, 2.42], "H8–Mo(s)": [2.08], "C20–Mo(s)": [2.13, 2.17, 2.29], "O21–Mo(s)": [2.09], "C22–Mo(s)": [2.04, 2.22, 2.28], "O23–Mo(s)": [2.12, 2.42], "O24–Mo(s)": [2.07, 2.09, 2.28]}, "own_bonds_Å": {"Mo1–C2": 2.44, "Mo1–C5": 2.32, "C2–C5": 1.46, "C5–C7": 1.5, "C7–H8": 1.15, "Mo1–C10": 2.33, "Mo1–C12": 2.34, "C10–C12": 1.42, "Mo1–C14": 2.35, "C12–C14": 1.43, "Mo1–C16": 2.36, "C14–C16": 1.42, "Mo1–C18": 2.34, "C10–C18": 1.43, "C16–C18": 1.43, "Mo1–C20": 2.25, "C20–O21": 1.32, "Mo1–C22": 2.29, "C22–O23": 1.38}, "bader_charge_e": -3.5, "bader_charges_e": {"Mo1": 1.1, "C2": -0.61, "C5": -0.14, "C7": -0.36, "C10": -0.12, "C12": -0.12, "C14": -0.12, "C16": -0.1, "C18": -0.12, "C20": -0.14, "O21": -1.06, "C22": -0.31, "O23": -1.05, "O24": -1.1}, "work_function_eV": {"clean": 4.84, "with_it": 4.21}, "d_band_centre_of_the_bonded_atoms_when_clean_eV": -0.2, "largest_move_of_a_slab_atom_Å": 0.2, "wavenumbers_cm-1": "1443i 66 73 86 144 150 162 173 177 195 237 263 271 300 306 320 332 339 347 349 358 368 394 411 434 441 493 509 553 576 584 589 644 783 807 815 820 822 829 835 896 902 914 966 979 996 1007 1049 1057 1063 1107 1111 1114 1133 1209 1246 1307 1338 1352 1360 1395 1410 1423 2456 2862 2933 2964 3128 3132 3147 3149 3159", "structure_Å": "Mo1 0.00 0.00 2.29; C2 -2.20 -1.03 2.03; H3 -3.30 -1.96 1.87; H4 -1.92 -1.84 2.74; C5 -2.27 0.28 2.68; H6 -2.37 0.28 3.78; C7 -2.97 1.43 2.02; H8 -4.10 1.26 2.12; H9 -2.81 2.36 2.58; C10 -0.03 -0.33 4.60; H11 -0.88 -0.81 5.07; C12 1.11 -1.01 4.09; H13 1.28 -2.09 4.09; C14 1.99 -0.03 3.54; H15 2.95 -0.23 3.06; C16 1.40 1.25 3.73; H17 1.82 2.20 3.40; C18 0.14 1.07 4.37; H19 -0.55 1.86 4.64; C20 -0.23 2.08 1.49; O21 -0.13 3.23 2.14; C22 0.76 -1.95 1.37; O23 1.17 -3.19 1.83; O24 -3.85 -2.99 1.35; Mo(s) 1.99 -1.07 0.01; Mo(s) 1.15 1.38 -0.03; Mo(s) -0.88 -1.20 0.08; Mo(s) -1.69 1.40 0.11; Mo(s) -3.52 -1.14 0.07; Mo(s) -4.40 1.44 0.07; Mo(s) 0.12 3.94 0.19; Mo(s) 0.09 -3.71 0.07; Mo(s) 2.82 -3.75 0.15; Mo(s) -5.35 -3.69 0.08; Mo(s) -2.54 -3.83 -0.02"}}, "notes": ["Whatever has over nine atoms other than H is in a wider cell than the rest. Each energy is taken against its own cell's clean slab."], "run_times": ["a search for a fragment's poses with the learned potential PET-MAD (123 atoms): 1,533 s on 16 vCPUs (AMD EPYC).", "a search for a step's saddles with the learned potential PET-MAD (124 atoms): 1,633 s on 16 vCPUs (Intel Xeon).", "rev-vdW-DF2 search for a saddle and its ends in our DFT code, with the learned potential PET-MAD choosing the steps (124 atoms): 9,119 s on 16 vCPUs (AMD EPYC).", "rev-vdW-DF2 relaxation of a slab in our DFT code (100 atoms): 112 s on 16 vCPUs (AMD EPYC).", "rev-vdW-DF2 single point on a slab in our DFT code, with a search for lower electronic states, 2 runs (100 atoms): 64 to 610 s each on 16 vCPUs (AMD EPYC).", "r²SCAN+rVV10 single point on a slab in our DFT code, with a search for lower electronic states, 2 runs (100 to 124 atoms): 253 to 492 s each on 16 vCPUs (AMD EPYC).", "optB88-vdW single point on a slab in our DFT code, with a search for lower electronic states, 2 runs (100 to 124 atoms): 78 to 186 s each on 16 vCPUs (AMD EPYC).", "RPBE single point on a slab in our DFT code, with a search for lower electronic states, 2 runs (100 to 124 atoms): 63 to 149 s each on 16 vCPUs (AMD EPYC).", "searches for saddles and their ends with a learned potential, and not DFT (124 atoms): 9 s on one shared H100.", "a run of our DFT code that needed more memory (124 atoms): 796 s on 16 vCPUs (AMD EPYC).", "rev-vdW-DF2 single point on a slab in our DFT code, with a search for lower electronic states (124 atoms): 249 s on 32 vCPUs (AMD EPYC).", "rev-vdW-DF2 force constants of an adsorbate by finite differences in our DFT code, 4 runs (124 atoms): 1,800 to 2,648 s each on 16 vCPUs (AMD EPYC)."]}